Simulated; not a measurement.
{"formula": "Cs3Na2TiP3", "space_group": "Cmce", "property": "electric field gradients and quadrupole couplings", "method": {"name": "r²SCAN+rVV10", "program": "dft", "known_error": "In our tests on 74 crystals, 83 quadrupole couplings of various elements lay typically 10% from the measured ones, and within 25% four times in five, though small ones can be far off."}, "notes": ["The gradients are for atoms at rest. Vzz is the tensor's principal value of largest size. A coupling is the size of eQVzz/h, for the isotope's tabulated quadrupole moment Q (Stone, IAEA, INDC(NDS)-0833, 2021). A site's number counts its element's sites in the structure's order.", "The remaining notes are on the crystal's structure and ground state.", "The gap in r²SCAN+rVV10 is typically 20 to 30% too narrow, by our tests."], "caution": "Some of these results are doubtful; see the notes after them.", "structure": {"cell": {"a": 19.983, "b": 6.76, "c": 15.952}, "sites": [["Cs", "8f", 0, 0.2051, 0.187], ["Cs", "16g", 0.1686, 0.2182, 0.8228], ["Na", "8d", 0.0787, 0, 0], ["Na", "8d", 0.2446, 0, 0], ["Ti", "8d", 0.4158, 0, 0], ["P", "8f", 0, 0.1888, 0.4208], ["P", "16g", 0.1529, 0.207, 0.5868]], "relaxed_in": "r²SCAN+rVV10", "starting_structure": "a guess, made by putting other elements into another crystal's structure, and relaxing or resizing it with learned potentials"}, "values": {"sites": {"Cs1": {"Vzz_1e21_V_per_m2": 7.27, "asymmetry": 0.24, "isotope": "133Cs", "quadrupole_coupling_size_MHz": 0.603, "highest_NQR_line_MHz": 0.128}, "Cs2": {"Vzz_1e21_V_per_m2": 4.43, "asymmetry": 0.9, "isotope": "133Cs", "quadrupole_coupling_size_MHz": 0.367, "highest_NQR_line_MHz": 0.072}, "Na1": {"Vzz_1e21_V_per_m2": -1.57, "asymmetry": 0.56, "Vzz_axis": "at 39° to its shortest bond (to P)", "isotope": "23Na", "quadrupole_coupling_size_MHz": 3.94, "highest_NQR_line_MHz": 2.07}, "Na2": {"Vzz_1e21_V_per_m2": 0.93, "asymmetry": 0.76, "Vzz_axis": "at 65° to its shortest bond (to P)", "isotope": "23Na", "quadrupole_coupling_size_MHz": 2.33, "highest_NQR_line_MHz": 1.27}, "Ti": {"Vzz_1e21_V_per_m2": 3.94, "asymmetry": 0.22, "isotope": "49Ti", "quadrupole_coupling_size_MHz": 23.5, "highest_NQR_line_MHz": 5.01}, "P1": {"Vzz_1e21_V_per_m2": 1.11, "asymmetry": 0.86}, "P2": {"Vzz_1e21_V_per_m2": 2.62, "asymmetry": 0.8}}}, "ground_state": {"method": "r²SCAN+rVV10", "program": "dft", "energy_above_hull_meV_per_atom": 0, "magnetic_order": "none"}, "notes_on_the_results": {"notes": ["Where the asymmetry is near 1, Vzz's sign and axis say little."]}, "run_times": {"this_property": ["r²SCAN+rVV10 single point with electric field gradients (36 atoms, 48 k-points): 37 s on 16 vCPUs (Intel Xeon)."]}}